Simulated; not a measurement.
{"formula": "FeCo4Al5", "space_group": "P4/mmm", "property": "electron–phonon coupling and superconductivity", "method": {"name": "An attempt at harmonic phonons and their coupling to the electrons by linear response in r²SCAN, without spin–orbit coupling, and then at the isotropic Eliashberg equations, with an assumed μ* of 0.13, the conventional value (arXiv:cond-mat/9604124), which we take at the phonons' root mean square energy", "program": "dft", "known_error": "In our tests on 39 superconductors it gave 0.3 to 5.5 times the measured transition temperature, and typically 1.3 times, on 20 its λ was typically 1.5 times the value inferred from experiment, and a few metals that hardly superconduct, or don't, got transitions of up to 12 K."}, "notes": ["The DFT code relaxed the crystal again in r²SCAN, where its volume is 2.7% smaller, its cell's proportions change by 6% and its atoms move by up to 0.17 Å. Linear response gave its harmonic phonons and their coupling to the electrons, on a mesh that stands for a supercell 11 Å wide. The electrons' smearing of 0.4 eV, with which the phonons were calculated, can hide a weak charge-density wave. For the sums over the Fermi surface, the phonons and their coupling were interpolated onto a much denser mesh.", "With an eighth of the points on the mesh for the Fermi surface, λ comes out within 1%. The full mesh's density of states is within 3% of the converged one. The phonons' own mesh wasn't refined. At q = (0, 0, 0.5), q = (0.5, 0, 0.5) and q = (0.5, 0.5, 0.5) in the reciprocal axes of the cell that is given, where a distortion would double the primitive cell, the phonons are merely interpolated, so an instability there could be missed.", "The remaining notes are on the crystal's structure and ground state.", "r²SCAN puts the magnetic metals Cr, Fe and Co too low in energy beside many of their compounds, so one that has been made can seem unstable, most of all where that element is among its competing phases.", "r²SCAN can give a metal moments that are too large, or that the real one lacks, and can choose the wrong order."], "caution": "Some of these results are doubtful; see the notes after them.", "structure": {"cell": {"a": 2.799, "c": 14.821}, "sites": [["Fe", "1a", 0, 0, 0], ["Co", "2g", 0, 0, 0.2074], ["Co", "2g", 0, 0, 0.4026], ["Al", "1d", 0.5, 0.5, 0.5], ["Al", "2h", 0.5, 0.5, 0.1091], ["Al", "2h", 0.5, 0.5, 0.3045]], "relaxed_in": "r²SCAN", "starting_structure": "a calculated one from the Open Quantum Materials Database"}, "values": {"electron_phonon_coupling_lambda": null, "superconducting_temperature_K": null}, "ground_state": {"method": "r²SCAN", "program": "dft", "energy_above_hull_meV_per_atom": 7, "magnetic_order": "antiferromagnetic"}, "notes_on_the_results": {"notes": ["No value is given. The ground state has moments, which a run in PBEsol didn't keep, and this calculation is of the crystal without them.", "The run's numbers follow all the same. They may be far off.", "Coupling: λ = 0.11, with 0.31 states per eV per atom at r²SCAN's Fermi level. The phonons that couple have a logarithmic mean of 28.7 meV and a root mean square of 32.6 meV, so λ⟨ω²⟩ = 122 meV². That product goes inversely as the mass of the atoms that move, so it weighs light atoms most, and compares the strength of scattering only between crystals of like masses. The highest phonon is 53.3 meV.", "Phonons under 28.3 meV give half of λ. By wavevector, the 23% of the zone that couples most strongly gives half. The three lowest of the 30 branches give 29%. By the atoms that move, Fe gives 0.02, Co gives 0.05 and Al gives 0.04.", "Transition: the isotropic Eliashberg equations give none down to 0.1 K with an assumed repulsion of μ* = 0.13, or even 0.10.", "The coupling makes the electrons 1 + λ = 1.11 times as heavy, and with that their heat capacity over the temperature is γ = 8.07 mJ/(mol K²) per formula unit. The bands alone give a plasma energy of E = 3.5 eV and a Fermi speed of v = 0.42 × 10⁶ m/s, in the mean over directions. With no isotropic transition, no gap, penetration depth or coherence length is given."]}, "run_times": {"this_property": ["r²SCAN single point, 2 runs (10 atoms): 7 s (72 k-points) and 26 s (784 k-points) on 4 vCPUs (Intel Xeon).", "r²SCAN relaxation (10 atoms, 507 k-points, 6 steps): 7 s on 16 vCPUs (AMD EPYC).", "r²SCAN DFPT electron–phonon coupling with its ground state, Boltzmann resistivity and Eliashberg equations (10 atoms, 432 k-points, 16-point q-mesh, 8,192-point fine k- and q-mesh): 11 min on 60 vCPUs (AMD EPYC).", "Together these used 11 vCPU-hours."]}}